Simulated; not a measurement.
{"subject": "Zn₂SnO₄ with Al on 3.12% of the Zn sites (7.7×10²⁰ cm⁻³)", "series": ["Dopants on 3.12% of the Zn sites of Zn₂SnO₄ (7.7×10²⁰ cm⁻³)", "Al on Zn in Zn₂SnO₄"], "host": {"name": "Zn₂SnO₄", "space_group": "P4_122", "conventional_vectors_ang": {"a": [6.133, 0.0, 0.0], "b": [0.0, 6.133, 0.0], "c": [0.0, 0.0, 8.615]}, "about": "Its lattice was relaxed beforehand in our DFT code, with r²SCAN. It's an inverse spinel with its octahedral Zn and Sn ordered.", "conduction_edge_at": "Γ", "valence_edge_at": "0.56 of the way from Γ to Z"}, "cell": {"about": "One neutral dopant in a periodic cell with the undoped lattice, so the dopants form an ordered array, all of them substitutional, with no pairs, clusters or compensating defects. It doesn't show whether so much can be dissolved, or how much of it would be active in a real sample. In particular, one neutral dopant can't form a negative DX centre by taking another's electron.", "formula": "Zn31Sn16O64Al", "nearest_dopants_apart_ang": 12.2, "vectors_ang": [[6.133, 6.133, 8.615], [6.133, -6.133, -8.615], [-6.133, 6.133, -8.615]]}, "structure": {"method": "r²SCAN in VASP 6.6.1 (our patched build), on a k-mesh of 3×3×3, through Γ, with our own optimiser. PBEsol first relaxed 12 starts with no symmetry in a cell of 56 atoms: the dopant on each of the 2 distinct sites, and on the best one or two, with its neighbours moved out or in, with a bond broken in either of two ways, and shaken. r²SCAN then relaxed the lowest few there, each with the symmetry that it nearly had, and the best once more with no symmetry and a bond stretched. The lowest, and up to three others that might be lower at this concentration, were then relaxed in this cell. A form with less symmetry is taken only if it's lower by about 0.03 eV. In r²SCAN, a dopant whose valence differs from the replaced atom's began with a moment, and unless one is given lost it, or was lower without it. A hybrid's own relaxation, which wasn't run, might trap a carrier that this leaves free.", "site": "Zn 4a, beside 6 O", "point_group": "2", "keeps_the_site's_symmetry": true, "dopant's_move_ang": 0.06, "bonds_ang": ["O 1.904", "O 1.904", "O 1.939", "O 1.939", "O 2.007", "O 2.007"], "the_replaced_atom's_bonds_ang": ["O 2.049", "O 2.049", "O 2.109", "O 2.109", "O 2.211", "O 2.211"], "atoms_near_the_dopant_ang": ["Al 0.000 0.000 0.000", "O 1.413 -1.275 -0.014", "O -1.413 -1.275 0.014", "O 0.025 0.123 -1.935", "O -0.025 0.123 1.935", "O 1.437 1.400 -0.063", "O -1.437 1.400 0.063", "Zn 1.379 -1.446 -2.170", "Zn -1.379 -1.446 2.170", "Sn 3.055 -0.020 0.005", "Sn -3.055 -0.020 -0.005", "Sn 1.428 1.627 -2.162", "Sn -1.428 1.627 2.162", "Zn -1.538 -2.989 -1.074", "Zn 1.538 -2.989 1.074", "O 2.900 0.123 -2.061", "O -2.900 0.123 2.061", "Zn 1.556 0.111 3.218", "Zn -1.556 0.112 -3.218", "Zn -1.550 3.135 -1.083", "Zn 1.550 3.135 1.082", "O -0.066 -2.998 2.212", "O 0.066 -2.998 -2.212", "O 3.197 0.129 2.065", "O -3.197 0.129 -2.065", "O 0.058 3.120 -2.214", "O -0.058 3.120 2.214"]}, "lattice_strain": {"method": "r²SCAN in VASP 6.6.1 (our patched build): the doped cell's stress, less the undoped cell's and corrected for the plane waves' cutoff and the forces left on its atoms, over the host's stiffness. This is the strain that would free the cell, to first order, averaged over the dopant's orientations. It includes the free carriers' own effect. The bands below are at the undoped lattice, and the gap's further change is the undoped host's under this strain, in r²SCAN.", "known_error": "Against measured lattices, for 17 dopants in Si, Ge, diamond, GaAs, GaSb and two oxides, the median error in the strain over the dopants' density was 0.25 Å³, or 9%, with every sign right, which passed our check. In those oxides, Nb's in SrTiO₃ was 1% too large, and Sn's in In₂O₃ 37% too small. It has no layered host.", "mean_linear_strain_percent": -0.004, "by_axis_percent": {"across c": -0.038, "along c": 0.064}, "linear_strain_over_the_dopants'_density_ang3": -0.05, "gap's_further_change_eV": -0.002}, "bands": {"method": "Each method is a self-consistent run in VASP 6.6.1 (our patched build) on the structure above, with a Gaussian smearing of 0.08 eV and no spin–orbit coupling. Our own script unfolds its orbitals by projecting them on the host's Bloch states. A doped cell's band edge is where most of the weight of the host's edge state has gone, so the dopant's own states may lie in the gap beyond it. Where the dopant splits degenerate states, an edge or valley is the mean of those that fold onto one k-point of the cell. Changes are from the same cell with no dopant, and an edge's own shift is against the mean potential at the cores of the host's atoms beyond the dopant's neighbours. A share on an atom is that of the weight within all the atoms' spheres. Carriers count as free where over half of their orbital (or 35%, if that gives a whole number of them) lies on the host's few states nearest the edge, or nearly all on its nearest dozen, and the edge itself holds some. Two filled orbitals that share one such state evenly count as one. The plane waves reach 430 eV, with the PAW files Al_GW, O_GW, Sn_d and Zn_GW. The undoped host's Fermi surface for that many carriers comes from fine k-meshes of its primitive cell, in the same method, at 0 K, and gives the rigid bands' values. The unfolded band's shift and slope at one pair of k-points then give the values with the dopant, and those with the same carriers in a uniform background in its place. Those points lie away from the array's Bragg planes, on HSE06's surface for the nearest of 0.5, 1, 2 or 3 carriers in the cell. An ordered array also slows an orbital just by mixing in the host's states that it folds nearby, as a random alloy wouldn't. So the slope is divided by that which the same mixture of up to 14 of the nearest would have in the rigid bands. The Fermi level and the edges keep the array's repulsion between those states, except among nearly level ones, whose mean is taken. The optical mass is ne²/ε₀ωp², with ωp unscreened, so a measured plasma edge lies lower by about √ε∞. It has no enhancement by phonons. None of these functionals has the carriers' dynamical screening, which narrows a real doped crystal's gap, and only the hybrid has part of their exchange. The absorption edge is the lowest vertical transition that the carriers don't block, whether or not it's allowed, with no excitons or band tails. The band that holds no carriers is taken to shift as its edge does. The array folds host states near the conduction edge onto each other, and the dopant's self-consistent potential mixes them. The scattering potential is the root-mean-square matrix element between those that first become nearly level, about 1.11 eV from the edge and 0.63 Å⁻¹ apart, times the cell's volume. Where a second band is nearly level at the same wavevector, the mean includes the element with it too, which may be zero by symmetry. In the Born approximation the rate of scattering between them goes as its square. It isn't a mobility, and says nothing of scattering between other states. It's left out where the dopant mixes them strongly with further levels.", "known_error": "The masses missed our check against measured plasma energies: for 10 pairs of host and dopant, HSE06's median error was 32%, and the meta-GGAs' 19 to 34%. In HSE06, Mo in In₂O₃ got no mass, and counts as a miss. P in Ge was within 1%, Sn in In₂O₃ about 10% too light, C in GaAs 45% too heavy, and Nb in SrTiO₃ 65% too light. Two labs' masses for Al in ZnO themselves differ by a factor of 1.8. The rise of the absorption edge, or of the Fermi level over the valence edge, missed our check: for 10 donors in oxides and GaN, HSE06's was always above the measured one, by a median of 0.24 eV, or 82%, and the meta-GGAs' by 0.23 to 0.29 eV. It had the right order in 39 of the 41 pairs of one lab's samples that differ by over 0.05 eV. The gap's narrowing by carriers missed our check: for Si in β-Ga₂O₃ and Zn in GaAs, HSE06 gave only about 12% of that inferred from measurements, and the meta-GGAs about 5%. In our tests on F in ZnO and Al in Si, a cutoff of 620 eV with finer grids moved the meta-GGAs' change of gap, Fermi level and mass by at most 1%. For Al in 54 atoms of Si, a finer k-mesh moved HSE06's by 3%, 1% and under 1%. The array's shape matters. For 147 dopants in two shapes of cell, scaled to one concentration, r²SCAN's change of gap differed by a median of 0.012 eV (28% of it), and for one in ten by over 0.04 eV, or more than its own size. Between two shapes of cell, for 120 donors and acceptors in r²SCAN, the dopant's effect on the Fermi level differed by a median of 0.006 eV (2% of its depth), and for one in ten by over 0.04 eV (9%). Its effect on the mass differed by under 4% of the mass for nine in ten. ", "r²SCAN, a meta-GGA": {"k_mesh": "3×3×3, through Γ", "spin": "It was run without spin.", "outcome": "Each dopant gives 1 free electron to the host's conduction band, or 7.7×10²⁰ cm⁻³.", "undoped_gap_eV": 2.006, "gap_change_eV": -0.031, "conduction_edge": {"shift_eV": -0.048, "weight_kept_percent": 100, "on_the_dopant_percent": 0.5}, "valence_edge": {"shift_eV": -0.017, "weight_kept_percent": 90, "on_the_dopant_percent": 0.0}, "free_electrons": {"with_the_dopant": {"fermi_level_above_the_conduction_edge_eV": 0.96, "fermi_level_above_the_valence_edge_eV": 2.936, "absorption_edge's_rise_eV": 0.922, "optical_mass_in_electron_masses": 0.402, "unscreened_plasma_energy_eV": 1.63}, "undoped_in_a_uniform_background": {"gap_change_eV": -0.01, "fermi_level_above_the_conduction_edge_eV": 0.969, "absorption_edge's_rise_eV": 0.952, "optical_mass_in_electron_masses": 0.398, "unscreened_plasma_energy_eV": 1.64}, "undoped_with_rigid_bands": {"fermi_level_above_the_conduction_edge_eV": 0.966, "absorption_edge's_rise_eV": 0.959, "optical_mass_in_electron_masses": 0.399, "optical_mass_by_axis": {"across c": 0.396, "along c": 0.403}, "unscreened_plasma_energy_eV": 1.63, "states_at_the_fermi_level_per_eV_cm3": 1.5e+21}, "rigid_bands'_change_with_spin_orbit_coupling": {"fermi_level's_depth_eV": 0.0, "optical_mass_percent": 0}}, "band_at_the_fermi_surface": {"slope_over_the_undoped_band's": 0.99, "with_only_the_seven_nearest_put_down_to_the_array": 0.99, "with_the_array's_own_slowing": 0.99, "weight_kept_percent": 99, "on_the_dopant_percent": 0.4, "on_the_replaced_atom_when_undoped_percent": 0.6}, "scattering_potential_for_electrons_eV_ang3": 22.0}, "TASK, a meta-GGA made for band gaps": {"k_mesh": "3×3×3, through Γ", "spin": "It was run without spin.", "outcome": "Each dopant gives 1 free electron to the host's conduction band, or 7.7×10²⁰ cm⁻³.", "undoped_gap_eV": 2.894, "gap_change_eV": -0.05, "conduction_edge": {"shift_eV": -0.07, "weight_kept_percent": 100, "on_the_dopant_percent": 0.4}, "valence_edge": {"shift_eV": -0.019, "weight_kept_percent": 89, "on_the_dopant_percent": 0.0}, "free_electrons": {"with_the_dopant": {"fermi_level_above_the_conduction_edge_eV": 0.882, "fermi_level_above_the_valence_edge_eV": 3.725, "absorption_edge's_rise_eV": 0.821, "optical_mass_in_electron_masses": 0.419, "unscreened_plasma_energy_eV": 1.59}, "undoped_in_a_uniform_background": {"gap_change_eV": -0.028, "fermi_level_above_the_conduction_edge_eV": 0.893, "absorption_edge's_rise_eV": 0.855, "optical_mass_in_electron_masses": 0.414, "unscreened_plasma_energy_eV": 1.6}, "undoped_with_rigid_bands": {"fermi_level_above_the_conduction_edge_eV": 0.888, "absorption_edge's_rise_eV": 0.878, "optical_mass_in_electron_masses": 0.416, "optical_mass_by_axis": {"across c": 0.414, "along c": 0.421}, "unscreened_plasma_energy_eV": 1.6, "states_at_the_fermi_level_per_eV_cm3": 1.6e+21}}, "band_at_the_fermi_surface": {"slope_over_the_undoped_band's": 0.99, "with_only_the_seven_nearest_put_down_to_the_array": 0.99, "with_the_array's_own_slowing": 0.99, "weight_kept_percent": 99, "on_the_dopant_percent": 0.3, "on_the_replaced_atom_when_undoped_percent": 0.5}, "scattering_potential_for_electrons_eV_ang3": 28.0}, "LAK, a meta-GGA made for gaps and bonding": {"k_mesh": "3×3×3, through Γ", "spin": "It was run without spin.", "outcome": "Each dopant gives 1 free electron to the host's conduction band, or 7.7×10²⁰ cm⁻³.", "undoped_gap_eV": 2.267, "gap_change_eV": -0.03, "conduction_edge": {"shift_eV": -0.047, "weight_kept_percent": 100, "on_the_dopant_percent": 0.5}, "valence_edge": {"shift_eV": -0.016, "weight_kept_percent": 90, "on_the_dopant_percent": 0.0}, "free_electrons": {"with_the_dopant": {"fermi_level_above_the_conduction_edge_eV": 0.939, "fermi_level_above_the_valence_edge_eV": 3.176, "absorption_edge's_rise_eV": 0.902, "optical_mass_in_electron_masses": 0.402, "unscreened_plasma_energy_eV": 1.63}, "undoped_in_a_uniform_background": {"gap_change_eV": -0.004, "fermi_level_above_the_conduction_edge_eV": 0.947, "absorption_edge's_rise_eV": 0.937, "optical_mass_in_electron_masses": 0.399, "unscreened_plasma_energy_eV": 1.63}, "undoped_with_rigid_bands": {"fermi_level_above_the_conduction_edge_eV": 0.945, "absorption_edge's_rise_eV": 0.939, "optical_mass_in_electron_masses": 0.399, "optical_mass_by_axis": {"across c": 0.398, "along c": 0.403}, "unscreened_plasma_energy_eV": 1.63, "states_at_the_fermi_level_per_eV_cm3": 1.5e+21}}, "band_at_the_fermi_surface": {"slope_over_the_undoped_band's": 0.99, "with_only_the_seven_nearest_put_down_to_the_array": 0.99, "with_the_array's_own_slowing": 0.99, "weight_kept_percent": 99, "on_the_dopant_percent": 0.4, "on_the_replaced_atom_when_undoped_percent": 0.6}, "scattering_potential_for_electrons_eV_ang3": 22.0}, "no_result": {"HSE06": "It wasn't run in this cell."}, "agreement": "The methods agree on the number of free carriers. At the undoped lattice the gap narrows in r²SCAN, TASK and LAK. Against the rigid bands', the optical mass changes by no more than 8% in r²SCAN, TASK and LAK."}, "run_times": ["PBEsol relaxation of a doped cell in VASP, 12 runs (56 atoms): 204 to 831 s each on 8 vCPUs (AMD EPYC, Intel Xeon).", "r²SCAN relaxation of a doped cell in VASP, 4 runs (56 to 112 atoms): 984 to 5,756 s each on 32 vCPUs (AMD EPYC, Intel Xeon).", "r²SCAN bands of the doped cell in VASP (112 atoms): 2,441 s on 32 vCPUs (AMD EPYC).", "r²SCAN bands of the undoped cell in VASP (112 atoms): 1,622 s on 32 vCPUs (AMD EPYC).", "r²SCAN bands of the undoped cell with carriers in a uniform background in VASP (112 atoms): 1,968 s on 32 vCPUs (AMD EPYC).", "TASK bands of the doped cell in VASP (112 atoms): 2,408 s on 32 vCPUs (Intel Xeon).", "TASK bands of the undoped cell in VASP (112 atoms): 1,733 s on 32 vCPUs (Intel Xeon).", "TASK bands of the undoped cell with carriers in a uniform background in VASP (112 atoms): 1,496 s on 32 vCPUs (Intel Xeon).", "LAK bands of the doped cell in VASP (112 atoms): 2,255 s on 32 vCPUs (Intel Xeon).", "LAK bands of the undoped cell in VASP (112 atoms): 1,839 s on 32 vCPUs (AMD EPYC).", "LAK bands of the undoped cell with carriers in a uniform background in VASP (112 atoms): 2,019 s on 32 vCPUs (AMD EPYC).", "r²SCAN stress of the doped cell in VASP (112 atoms): 2,903 s on 32 vCPUs (Intel Xeon).", "r²SCAN stress of the undoped cell in VASP (112 atoms): 1,840 s on 32 vCPUs (Intel Xeon)."]}